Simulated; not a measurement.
{"formula": "SrSn", "space_group": "Pnma", "property": "Mössbauer parameters", "of": {"nucleus": "119Sn"}, "method": {"name": "r²SCAN", "program": "dft", "known_error": "In our tests its isomer shifts missed 27 measured ones by 0.12 mm/s on average, and its splittings were typically a quarter off, and too large for tin(II)."}, "notes": ["The parameters are for atoms at rest. Velocities are for the γ ray of 23.87 keV. The splitting has the sign of eQVzz, for the excited level's tabulated quadrupole moment Q of −132 mb (Stone, IAEA, INDC(NDS)-0833, 2021).", "The isomer shift is against CaSnO₃ or SnO₂, from the density at the nucleus by a straight line that is fitted to the measured shifts of 27 sites. How well it ranks similar crystals hasn't been tested.", "Spin–orbit coupling is left out, which can move the gradients at and beside Sn. In our tests it moved some heavy elements' by next to nothing, and Bi's in Bi₂Se₃ by over half."], "structure": {"cell": {"a": 9.468, "b": 4.522, "c": 6.506}, "sites": [["Sr", "4c", 0.1813, 0.25, 0.1185], ["Sn", "4c", 0.0427, 0.25, 0.6297]], "relaxed_in": "r²SCAN", "starting_structure": "a guess, made by putting other elements into another crystal's structure, and relaxing or resizing it with learned potentials"}, "values": {"sites": {"Sn": {"isomer_shift_mm_per_s": 1.97, "quadrupole_splitting_mm_per_s": 1.64, "Vzz_1e21_V_per_m2": -19.0, "asymmetry": 0.49, "Vzz_axis": "at 88° to its shortest bond (to Sn)"}}}, "ground_state": {"method": "r²SCAN", "program": "dft", "energy_above_hull_meV_per_atom": 16, "magnetic_order": "none"}, "notes_on_the_results": {"notes": ["By Löwdin's projections, Sn's valence shell holds 1.34 s and 3.00 p electrons, of which the p orbital along the axis of Vzz holds 1.21 electrons, and the two across it 0.89 each on average. These counts move charge from anions to cations, so they compare only between sites with like neighbours, and to about 0.03 electron. In our tests such counts followed large changes of a gradient, but not always those of about 10%. In a few test crystals an s electron was worth about +3.6 mm/s of shift, and a p electron −0.4.", "The remaining notes are on the crystal's structure and ground state.", "The crystal lies 16 meV per atom above another structure of this formula, a measured one (COD 1541229) in space group Cmcm."]}, "run_times": {"this_property": ["r²SCAN single point with electric field gradients, 2 runs (8 atoms): 13 s (700 k-points) and 21 s (1,404 k-points) on 16 vCPUs (AMD EPYC).", "r²SCAN single point (8 atoms, 320 k-points): 32 s on 4 vCPUs (AMD EPYC).", "Together these used 11 vCPU-minutes."]}}